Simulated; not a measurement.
{"formula": "BaYAgSe3", "space_group": "Cmcm", "property": "point defect", "of": {"defect": "Fe on Y's site"}, "method": {"name": "DD-RSH-CAM supercell at one k-point, with the atoms held where r²SCAN+rVV10 left them after a search in PBEsol, and corrected for its size", "program": "VASP 6.6.1, with our DFT code for the band gap and the permittivities, and pydefect 0.10.1 for the correction", "known_error": "Only four levels of V to Ni in semiconductors were checked, which were 0.5 eV from measured ones on average and up to 1.2."}, "notes": ["Charges from +1 to −3 were calculated, in a supercell of 48 atoms whose images lie 9.5 Å apart. There, at one mean-value k-point, away from Γ, VASP relaxed 24 defect structures with PBEsol, and then, with r²SCAN+rVV10, the best at each charge that the defect held. A relaxation stops, often at its first step in the second functional, once it is predicted to gain under 4 meV more in the first or 8 meV in the second, and that gain is counted. One that runs out of steps may have up to 50 meV left. The size correction (after Kumagai and Oba) uses a static permittivity of 12.8 to 16.5 by axis.", "Where Fe has a partly filled d or f shell, its levels are less sure, since its structures and spins are r²SCAN's, and a hybrid too can misplace such a shell.", "The remaining notes are on the crystal's structure and ground state.", "r²SCAN+rVV10 puts Cu's and Ag's filled d levels too high, so such a compound's gap is typically 0.6 to 1.1 eV too narrow, and can close."], "caution": "Some of these results are doubtful; see the notes after them.", "values": {"host_band_gap_eV": 2.39, "stable_charges": [0, -1], "transition_levels": [{"charges": "0/-1", "above_valence_band_eV": 0.57, "below_conduction_band_eV": 1.82}]}, "structure": {"cell": {"a": 4.253, "b": 14.098, "c": 10.678}, "sites": [["Ag", "4c", 0, 0.4682, 0.25], ["Ba", "4c", 0, 0.7503, 0.25], ["Y", "4a", 0, 0, 0], ["Se", "4c", 0, 0.0787, 0.25], ["Se", "8f", 0, 0.3629, 0.0494]], "relaxed_in": "r²SCAN+rVV10", "starting_structure": "a measured one from the Crystallography Open Database"}, "ground_state": {"method": "r²SCAN+rVV10", "program": "our DFT code", "energy_above_hull_meV_per_atom": 0, "magnetic_order": "none"}, "notes_on_the_results": {"notes": ["VASP then ran DD-RSH-CAM on three of the defect's structures and on the perfect cell, with the atoms held. Those are the states that were stable in r²SCAN or might become so, and the hybrid hasn't tested any other charge. The valence-band top is the perfect cell's highest level, moved by r²SCAN's step from its k-point to the true top, and the gap of 2.4 eV is DD-RSH-CAM's by our DFT code. DD-RSH-CAM's share of exact exchange falls from 100% at short range to 15% at long range, which is the inverse of the crystal's electronic permittivity, and is half way between at 0.4 Å.", "As the Fermi level rises through the gap, the defect's charge goes from 0 to −1. (0/−1) lies 0.57 eV above the valence-band top and 1.82 eV below the conduction-band bottom. No positive state was found to be stable in the gap.", "Counting from the valence-band top, the study from r²SCAN+rVV10's energies, in HSE06's gap of 2.1 eV, has (0/−1) at 0.76 eV. That puts (0/−1) 1.31 eV below HSE06's conduction-band bottom.", "At a charge of −1, with four unpaired electrons and 98% of the atoms' spin on one Fe, it has 6 Se at 2.70 to 2.92 Å and 4 Ag at 3.47 to 3.50 Å, where Y had 6 Se at 2.89 to 2.92 Å and 4 Ag at 3.44 Å. At a charge of 0, with five unpaired electrons and 90% of the atoms' spin on one Fe, it has 6 Se at 2.70 to 2.77 Å and 4 Ag at 3.50 Å, where Y had 6 Se at 2.89 to 2.92 Å and 4 Ag at 3.44 Å.", "In DD-RSH-CAM some of the charge is in a band at a charge of −2, so that state is left out.", "Places off the site weren't searched at a charge of −1, and so small an ion may lie lower at one. Only the nearest neighbours are listed, so longer bonds may be left out."]}, "run_times": {"this_property": ["Our DFT code, r²SCAN DFPT permittivity and Born charges with their ground state (12 atoms, 81 k-points, further k-points of its own for the field's response): 58 s on 16 vCPUs (AMD EPYC).", "Our DFT code, RPA@r²SCAN dielectric matrix at one q-point with its ground state (12 atoms, 3 k-points, 1,335 empty bands, 150 eV screening cutoff): 35 s on 16 vCPUs (AMD EPYC).", "Our DFT code, DD-RSH-CAM single point (12 atoms, 48 k-points): 3.0 min on 16 vCPUs (AMD EPYC).", "Our DFT code, r²SCAN single point, 2 runs (12 atoms): 15 s (48 k-points) and 25 s (144 k-points) on 4 vCPUs (AMD EPYC).", "Our DFT code, r²SCAN single point with band energies (12 atoms, 48 k-points, bands at 52 k-points): 10 s on 16 vCPUs (AMD EPYC).", "Our DFT code, r²SCAN single point with band energies, 2 runs (12 atoms): 11 s (48 k-points, bands at 8 k-points) and 13 s (81 k-points, bands at 4 k-points) on 4 vCPUs (AMD EPYC).", "Our DFT code, HSE06 single point (12 atoms, 48 k-points): 1.8 min on 16 vCPUs (AMD EPYC).", "Our DFT code, r²SCAN DFPT Γ-point phonons, permittivity and Born charges with their ground state (12 atoms, 81 k-points, further k-points of its own for the field's response): 76 s on 16 vCPUs (AMD EPYC).", "pydefect, finite-size charge corrections, 25 runs: 2 to 3 s each on 4 vCPUs, summing to 53 s.", "Its runs, timed or not, include those on the perfect crystal, and the semilocal search for the defect's structures."]}}